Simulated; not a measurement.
{"formula": "CoRh2Pd", "space_group": "R3m", "property": "relaxed structure and formation energy", "method": {"name": "r²SCAN", "program": "dft", "known_error": "On magnetic metals in our tests, it missed measured formation enthalpies by 0.08 eV per atom and volumes by 2% on average. Its competing phases and elements may have used any of our builds. Put on one zero, their energies agreed within 0.13 meV per atom in nine of ten, but about one magnetic run in fifty ended in another state."}, "notes": ["A learned potential took the relaxation's first steps, and DFT finished it. No distortion of lower symmetry was looked for, except any that an order of spins or orbitals brings, so the crystal may be unstable against one.", "The hull is built from a list of measured and predicted phases of these elements, in the same method. Most of those were relaxed by a learned potential and then loosely by DFT, which in a few left the potential's cell as it was.", "In our tests the cohesive energies of 22 transition metals missed by 0.4 eV per atom on average, and a compound carries its elements' errors in proportion.", "The states at the Fermi level are averaged over about 0.1 eV.", "A label such as Rh1 counts that element's sites, in the structure's order.", "Our list of phases has no other structure of this formula, so none was compared.", "r²SCAN puts the magnetic metals Cr, Fe and Co too low in energy beside many of their compounds, so one that has been made can seem unstable, most of all where that element is among its competing phases. In our tests, the formation energies of CoSb, Co₂P, Zr₂Co, HfCo₂, FeGe, FeSi and Cr₃Si lay about 0.1 to 0.2 eV per atom above measured ones, but those of Pt's alloys with Cr or Fe (CrPt₃, FePt, FePt₃ and Fe₃Pt) lay about as far below.", "r²SCAN can give a metal moments that are too large, or that the real one lacks, and can choose the wrong order."], "caution": "Some of these results are doubtful; see the notes after them.", "structure": {"cell": {"a": 2.682, "c": 26.004}, "sites": [["Co", "3a", 0, 0, 0], ["Rh", "3a", 0, 0, 0.2559], ["Rh", "3a", 0, 0, 0.4109], ["Pd", "3a", 0, 0, 0.8335]], "relaxed_in": "r²SCAN", "before_relaxation": {"source": "a calculated one from the Alexandria database", "space_group": "R3m", "cell": {"a": 2.709, "c": 26.147}, "sites": [["Co", "3a", 0, 0, 0], ["Rh", "3a", 0, 0, 0.2559], ["Rh", "3a", 0, 0, 0.4109], ["Pd", "3a", 0, 0, 0.8334]]}}, "values": {"formation_energy_eV_per_atom": 0.025, "energy_above_hull_meV_per_atom": 42, "cohesive_energy_eV_per_atom": 4.9, "band_gap_eV": 0.0, "states_at_fermi_level_per_eV_per_atom": 0.96, "unenhanced_sommerfeld_coefficient_mJ_per_K2_per_mol_of_atoms": 2.27, "density_g_per_cm3": 11.41, "volume_Å3_per_atom": 13.5, "magnetic_order": "antiferromagnetic", "kind_of_order_is_decided_in_this_method": false, "net_moment_μB_per_formula_unit": 0.0, "dimensions_of_bonding": 3, "is_polar": true, "nearest_neighbours_Å": {"Co–Rh": 2.54, "Pd–Pd": 2.68}, "neighbours": {"Co": "6 Rh at 2.54 Å and 6 Co at 2.68 Å [anticuboctahedron]", "Rh1": "3 Co at 2.54 Å, 6 Rh at 2.68 Å and 3 Pd at 2.79 Å [anticuboctahedron]", "Rh2": "3 Co at 2.54 Å, 6 Rh at 2.68 Å and 3 Pd at 2.79 Å [cuboctahedron]", "Pd": "6 Pd at 2.68 Å and 6 Rh at 2.79 Å [cuboctahedron]"}, "lowest_mixture_of_other_formulas": [{"formula": "Co7Rh6", "space_group": "R-3m", "share_of_atoms": 0.406, "formation_energy_eV_per_atom": -0.029, "structure_is_from": "our own calculations"}, {"formula": "Rh", "share_of_atoms": 0.312}, {"formula": "CoPd8", "space_group": "I4/mmm", "share_of_atoms": 0.281, "formation_energy_eV_per_atom": -0.021, "structure_is_from": "OQMD"}], "energy_above_that_mixture_meV_per_atom": 42}, "notes_on_the_results": {"notes": ["The formation energy is relative to ferromagnetic fcc Co (lower in r²SCAN than its usual form), fcc Rh and fcc Pd (ferromagnetic in r²SCAN, unlike the real metal; the moments lower that metal by about 10 meV per Pd atom).", "The magnetic order is undecided, since the lowest states are too close to rank with confidence."]}, "run_times": {"relaxation_and_ground_state": ["The learned potential PET-OMat, first guess at the structure, which DFT may not use (4 atoms): 10 s on 4 vCPUs (AMD EPYC).", "r²SCAN single point, 7 runs: from 10 s (4 atoms, 196 k-points, spin-polarised) to 22 s (4 atoms, 1,600 k-points, spin-polarised, light settings) on 4 vCPUs (AMD EPYC), summing to 1.8 min.", "r²SCAN single point, 8 runs (spin-polarised): from 13 s (8 atoms, 484 k-points, light settings) to 42 s (16 atoms, 400 k-points, light settings) on 16 vCPUs, summing to 3.6 min.", "r²SCAN relaxation (4 atoms, 784 k-points, spin-polarised, 4 steps): 30 s on 4 vCPUs (AMD EPYC).", "r²SCAN relaxation, 5 runs (spin-polarised): from 30 s (4 atoms, 4,563 k-points, 5 steps) to 45 s (8 atoms, 2,700 k-points, 4 steps) on 16 vCPUs (AMD EPYC), summing to 3.0 min.", "r²SCAN single point with band energies (8 atoms, 2,700 k-points, bands at 266 k-points, spin-polarised): 59 s on 16 vCPUs (AMD EPYC).", "Together these used 2.2 vCPU-hours."]}}